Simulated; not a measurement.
{"formula": "UHf3Se8", "space_group": "C2/m", "property": "orbital make-up of the electronic states", "method": {"name": "r²SCAN+rVV10, with Löwdin's projections of the states", "program": "our DFT code", "known_error": "In our tests on 61 crystals, our DFT code and VASP agreed within 0.05 eV on a centre and 1 point on a share nine times in ten, but another choice of orbitals often changes a share by 10 to 60% of itself, and typically moves a centre by 0.1 eV, or by 0.3 for an early metal's d and 0.7 for a metal's p."}, "notes": ["Our DFT code projects the states on free atoms' orbitals, made orthogonal by Löwdin's method, and our own script averages over energy, so counts and shares are approximate.", "A shell's centre is the mean energy of the middle 80% of its filled states, over all its element's atoms, and its marks are the means around their 10% and 90% points. Its count includes its share of the bonds, so a formally empty shell has one too.", "Energies are from the Fermi level, and states are counted down to −12 eV, or −17 for U 6d, Hf 5d and Se 4p. A shell may have gaps between its marks, so its centre is a mean and needn't be a level. Weight in a distant band can pull a mark far out, and the centre too.", "In reality the 5f states of U are much changed by spin–orbit coupling and by correlation, which are left out, so their figures are only a rough guide.", "Densities of states are of both spins, and are converged to about 5%, except beside narrow peaks and in dips. Those at the Fermi level are averaged over about 0.1 eV, so beside a steep edge they take in its tail.", "The rest of the states lies in shells that aren't named, such as most elements' outer s, or in no orbital, as between the atoms. Most metals' empty p shells aren't projected on, so their neighbours' counts and shares take in part of that weight.", "The d shell of U is wide enough to take in part of the neighbours' states, so its weight in the filled states and at the Fermi level can be too high.", "These states are calculated without spin–orbit coupling, which would split Hf 5d and Se 4p.", "The remaining notes are on the crystal's structure and ground state.", "A partly filled 5f shell has several states in r²SCAN, and a calculation can end in one that is up to 0.1 eV per atom above the lowest, with another gap and another ranking of the magnetic orders.", "The ground state's moments on uranium are the spins alone, without the orbital moments that spin–orbit coupling brings. The real moments on uranium, and their order, may be quite different, or they may vanish.", "r²SCAN puts the filled 5f levels of uranium too high and the empty ones too low, which can close a gap.", "r²SCAN+rVV10 can give a metal moments that are too large, or that the real one lacks, and can choose the wrong order."], "structure": {"cell": {"a": 13.334, "b": 7.719, "c": 7.724, "beta": 125.19}, "sites": [["U", "2a", 0, 0, 0], ["Hf", "2b", 0, 0.5, 0], ["Hf", "4e", 0.25, 0.25, 0], ["Se", "4i", 0.2565, 0, 0.2459], ["Se", "4i", 0.2523, 0, 0.7579], ["Se", "8j", 0.0051, 0.2619, 0.754]], "relaxed_in": "r²SCAN+rVV10", "starting_structure": "a calculated one from the Alexandria database"}, "values": {"filled_shells": {"U 6d": {"electrons_per_atom": 2.5, "centre_eV": null, "lower_mark_eV": null, "upper_mark_eV": -2.3}, "U 5f": {"electrons_per_atom": 2.9, "centre_eV": -1.07, "lower_mark_eV": -2.7, "upper_mark_eV": -0.1}, "Hf 5d": {"electrons_per_atom": 2.6, "centre_eV": null, "lower_mark_eV": null, "upper_mark_eV": -2.2}, "Se 4p": {"electrons_per_atom": 4.4, "centre_eV": -3.13, "lower_mark_eV": -4.7, "upper_mark_eV": -1.7}}, "states_at_the_fermi_level_per_eV_per_atom": 0.26, "mean_states_per_eV_per_atom_in_ranges_from_the_fermi_level": {"−1.5 to 0 eV": 0.23, "−0.3 to 0 eV": 0.24, "0 to 0.3 eV": 0.23, "0 to 1.5 eV": 0.68}, "shares_at_the_fermi_level_percent": {"U 5f": 68, "Hf 5d": 18, "Se 4p": 9, "U 6d": 2, "the rest": 2}, "states_at_the_fermi_level_per_eV_per_atom_of_its_element": {"U 6d": 0.067, "U 5f": 2.07, "Hf 5d": 0.19, "Se 4p": 0.036}}, "ground_state": {"method": "r²SCAN+rVV10", "program": "our DFT code", "energy_above_hull_meV_per_atom": 43, "magnetic_order": "antiferromagnetic"}, "notes_on_the_results": {"notes": ["Part of U 6d lies far down, among the s bands, which pull its lower mark down to −13.4 eV, and can pull its centre too, which comes out at −4.95 eV, so neither is given as a value.", "Part of Hf 5d lies far down, among the s bands, which pull its lower mark down to −11.0 eV, and can pull its centre too, which comes out at −4.05 eV, so neither is given as a value.", "Within 1.5 eV of the Fermi level the density of states, per eV and atom and averaged over about 0.1 eV, is highest (1.55) at +1.45 eV. Unaveraged, it is under 0.002, as in a gap or a very light band, from about −0.68 to −0.38 eV.", "The remaining notes are on the crystal's structure and ground state.", "The crystal's structure is within 0.1 Å of space group R-3m."]}, "run_times": {"this_property": ["Our DFT code, r²SCAN+rVV10 single point with density of states (24 atoms, 108 k-points, 600-point k-mesh for the density of states, spin-polarised): 12 min on 16 vCPUs (Intel Xeon)."]}}